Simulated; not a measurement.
{"material": "amorphous Al₅₆Si₃₄Ge₁₀ oxide", "family": "silicate glasses and oxynitrides", "design": {"base": "Al", "second": "Ge", "second_percent": 10, "third": "Si", "third_percent": 34, "fourth": null, "fourth_percent": 0, "nitrogen": 0}, "nominal_atomic_percent": {"Al": 20.59, "Ge": 3.68, "O": 63.24, "Si": 12.5}, "method": "One cell of this glass, which learned potentials quenched from the melt and DFT then relaxed. One cell's values scatter about the glass's. Springs kept the hot anions from pairing. So fast a quench leaves more disorder than a real glass has, and the composition may really crystallise or unmix. VASP then calculated the cells in r²SCAN+rVV10 at one k-point, without spin. A cell counts as relaxed if no force is over 0.15 eV/Å. A learned potential proposes how the ions follow a strain or a field, and directions in which it slides are pinned. That can leave one cell's modulus a fifth too high. The moduli are Voigt's averages, an upper bound. Neighbours are counted within 1.32 times the cation's usual distance to its three nearest anions, and their means are over the cations. The mean bond length averages each kind of bond's median. The formation energy is from the elements' crystals and molecules, whose runs had their own cutoff and k-meshes, with no correction. The electrons' responses are plain r²SCAN's. The spectrum is of independent electrons on a finer mesh, with the empty bands raised by HSE06's shift. Tauc's line is fitted where α is 30,000 to 200,000 per cm, and no gap is given where it ends well below the cells' lowest transitions. The index is at 633 nm, from ε∞ in a finite field, with that spectrum's dispersion.", "check_against_measurements": {"summary": "Against measurements on dense films and bulk glasses of oxides and oxynitrides, this method's mean error, and its root-mean-square error in a change, were: density 1% low and 5% (45 cases); Young's modulus 18% low and 21% (29 cases); index 1% high and 3% (34 cases); dielectric constant κ 3% low and 37% (76 cases); Tauc gap 13% low and 23% (31 cases, and 1 with no value). Over amorphous materials of all sorts, they were 1% high and 2% for 50 bond lengths, and 1% high and 13% for 53 coordination numbers. No formation energy or thermal conductivity was compared.", "properties": {"density": {"bar": "met", "least_change_taken_as_resolved": "12%"}, "Young's modulus": {"bar": "missed, with an error in a change of 21% (23% among films), against a bar of 11% and 64% for predicting no change", "least_change_taken_as_resolved": "26%"}, "refractive index": {"bar": "missed, with an error in a change of 4.1% among films, against a bar of 3.5% and 19% for predicting no change", "least_change_taken_as_resolved": "7%"}, "dielectric constant κ": {"bar": "missed, with an error in a change of 37% (45% among films), against a bar of 15% and 90% for predicting no change", "least_change_taken_as_resolved": "45%"}, "Tauc gap": {"bar": "missed, with an error in a change of 23%, against a bar of 9% and 39% for predicting no change", "least_change_taken_as_resolved": "26%"}, "mean bond length": {"bar": "missed, with an error in a change of 2.7% among films, against a bar of 2% and 22% for predicting no change", "least_change_taken_as_resolved": "4%"}, "mean coordination number": {"bar": "missed, with an error in a change of 13% (15% among films), against a bar of 10% and 69% for predicting no change", "least_change_taken_as_resolved": "17%"}}}, "atoms_in_the_cell": {"Al": 20, "Ge": 4, "O": 62, "Si": 12}, "density_g_per_cm3": 2.905, "youngs_modulus_gpa": 99.801, "mean_coordination": 4.361, "mean_bond_length_angstrom": 1.752, "formation_energy_ev_per_atom": -2.908, "static_dielectric_constant": 6.553, "refractive_index": 1.596, "tauc_gap_ev": 5.329, "bulk_modulus_gpa": 76.647, "shear_modulus_gpa": 38.894, "electronic_dielectric_constant": 2.511, "hse06_gap_between_levels_at_gamma_ev": 5.608, "failures": [], "structure_from_the_learned_potential": {"cubic_cell_side_angstrom": 10.743, "positions_angstrom": {"Al": [[2.996, 10.23, 6.91], [2.025, 1.118, 1.987], [6.64, 7.246, 6.196], [9.658, 8.255, 9.672], [7.876, 2.057, 2.963], [3.601, 10.434, 10.325], [4.759, 1.712, 3.431], [9.203, 6.016, 4.824], [3.127, 3.894, 2.89], [4.267, 5.085, 10.381], [3.577, 9.554, 2.32], [1.594, 8.018, 0.453], [10.179, 6.527, 1.505], [0.346, 3.044, 3.151], [1.042, 9.989, 8.672], [0.529, 3.295, 6.439], [0.532, 8.214, 5.866], [8.996, 4.364, 1.975], [5.562, 9.552, 7.509], [6.611, 7.142, 3.465]], "Ge": [[3.743, 7.898, 5.101], [1.668, 5.462, 5.151], [1.493, 1.944, 9.622], [1.383, 4.616, 0.635]], "O": [[7.712, 6.944, 4.875], [8.893, 0.111, 6.434], [4.478, 6.75, 10.018], [3.087, 9.0, 0.587], [8.235, 4.437, 8.742], [0.615, 7.861, 2.035], [4.585, 3.037, 6.877], [2.66, 5.321, 3.747], [2.406, 1.067, 0.162], [7.357, 3.691, 2.327], [9.688, 9.9, 2.39], [1.171, 1.75, 6.136], [6.4, 1.165, 2.398], [10.72, 4.509, 7.578], [2.39, 7.039, 5.843], [8.264, 1.87, 4.605], [8.561, 5.0, 6.109], [0.344, 0.799, 9.061], [0.813, 3.444, 10.225], [5.128, 0.316, 0.102], [0.437, 3.956, 4.71], [3.2, 8.457, 3.597], [5.926, 5.853, 2.563], [9.206, 8.003, 0.653], [6.984, 1.874, 6.989], [5.523, 1.442, 4.933], [1.555, 10.146, 2.125], [5.898, 6.689, 7.626], [7.063, 6.645, 9.93], [7.072, 8.982, 6.718], [0.624, 8.781, 9.894], [1.319, 9.369, 7.04], [5.617, 8.864, 9.076], [5.384, 7.311, 4.864], [3.623, 4.546, 8.88], [3.654, 0.648, 2.529], [7.612, 8.267, 2.679], [4.162, 8.892, 6.538], [2.251, 4.277, 6.492], [0.191, 4.749, 1.966], [3.147, 2.542, 4.235], [4.831, 3.413, 2.689], [8.954, 5.314, 0.479], [9.603, 8.266, 6.447], [8.947, 9.465, 8.669], [1.811, 2.955, 2.019], [9.4, 2.67, 6.862], [7.572, 10.176, 0.866], [0.161, 6.478, 5.207], [9.142, 5.847, 3.011], [9.512, 2.684, 2.404], [2.84, 10.267, 8.743], [0.517, 9.132, 4.409], [4.855, 0.408, 7.302], [3.096, 4.809, 1.008], [5.328, 9.45, 2.167], [2.528, 2.323, 8.274], [0.957, 6.326, 0.199], [9.493, 6.677, 9.038], [0.985, 1.367, 3.59], [2.915, 0.149, 5.294], [5.669, 4.338, 0.353]], "Si": [[2.063, 1.424, 4.858], [0.392, 9.304, 2.865], [8.468, 9.095, 1.669], [6.062, 10.615, 1.336], [8.357, 1.601, 6.167], [3.292, 3.626, 7.649], [8.388, 5.741, 9.72], [5.736, 7.238, 9.168], [5.446, 1.724, 6.494], [9.143, 4.27, 7.405], [5.931, 4.401, 1.917], [8.689, 9.398, 7.08]]}}, "structure_relaxed_by_dft": {"cubic_cell_side_angstrom": 10.726, "positions_angstrom": {"Al": [[2.982, 10.222, 6.899], [2.028, 1.125, 1.978], [6.611, 7.236, 6.188], [9.65, 8.236, 9.659], [7.875, 2.052, 2.95], [3.595, 10.43, 10.299], [4.757, 1.713, 3.424], [9.174, 6.015, 4.821], [3.133, 3.898, 2.881], [4.268, 5.073, 10.376], [3.565, 9.546, 2.308], [1.602, 8.0, 0.449], [10.172, 6.515, 1.517], [0.35, 3.044, 3.144], [1.025, 9.969, 8.655], [0.535, 3.277, 6.435], [0.533, 8.189, 5.858], [8.986, 4.358, 1.975], [5.544, 9.539, 7.504], [6.588, 7.139, 3.46]], "Ge": [[3.721, 7.898, 5.091], [1.653, 5.45, 5.139], [1.48, 1.942, 9.603], [1.39, 4.602, 0.642]], "O": [[7.679, 6.922, 4.869], [8.882, 0.103, 6.413], [4.461, 6.742, 10.023], [3.086, 8.994, 0.574], [8.22, 4.418, 8.74], [0.623, 7.849, 2.036], [4.585, 3.045, 6.871], [2.66, 5.321, 3.74], [2.401, 1.071, 0.162], [7.353, 3.685, 2.331], [9.675, 9.889, 2.381], [1.175, 1.731, 6.129], [6.398, 1.163, 2.388], [10.719, 4.49, 7.584], [2.363, 7.04, 5.835], [8.261, 1.876, 4.593], [8.557, 4.984, 6.104], [0.327, 0.793, 9.049], [0.793, 3.435, 10.216], [5.127, 0.337, 0.078], [0.449, 3.938, 4.707], [3.184, 8.446, 3.579], [5.914, 5.849, 2.55], [9.198, 7.984, 0.654], [6.983, 1.876, 6.983], [5.514, 1.435, 4.927], [1.561, 10.135, 2.123], [5.88, 6.678, 7.626], [7.047, 6.636, 9.932], [7.053, 8.966, 6.717], [0.628, 8.757, 9.877], [1.314, 9.349, 7.026], [5.6, 8.857, 9.075], [5.361, 7.306, 4.854], [3.61, 4.542, 8.881], [3.655, 0.653, 2.519], [7.601, 8.262, 2.686], [4.146, 8.879, 6.54], [2.252, 4.277, 6.483], [0.192, 4.739, 1.973], [3.144, 2.536, 4.219], [4.832, 3.408, 2.688], [8.947, 5.306, 0.482], [9.582, 8.238, 6.43], [8.946, 9.448, 8.654], [1.816, 2.958, 2.012], [9.4, 2.661, 6.852], [7.563, 10.153, 0.842], [0.148, 6.462, 5.193], [9.13, 5.843, 3.012], [9.506, 2.672, 2.392], [2.824, 10.267, 8.725], [0.508, 9.119, 4.41], [4.846, 0.414, 7.295], [3.109, 4.796, 1.023], [5.318, 9.442, 2.148], [2.516, 2.326, 8.255], [0.965, 6.313, 0.204], [9.469, 6.664, 9.015], [0.983, 1.365, 3.575], [2.917, 0.134, 5.273], [5.673, 4.319, 0.347]], "Si": [[2.064, 1.414, 4.843], [0.397, 9.294, 2.864], [8.455, 9.08, 1.662], [6.056, 10.608, 1.315], [8.354, 1.597, 6.155], [3.285, 3.631, 7.639], [8.37, 5.728, 9.711], [5.72, 7.23, 9.17], [5.442, 1.726, 6.49], [9.139, 4.259, 7.405], [5.929, 4.391, 1.914], [8.672, 9.376, 7.064]]}}, "run_times": ["melt and quench on the learned potential PET-MAD-S 1.6 (with VASP's single points, to correct its pressure), 6 runs (98 to 103 atoms): 8,351 to 9,295 s each on 4 vCPUs (AMD EPYC).", "r²SCAN+rVV10 relaxation in VASP, 6 runs (98 to 103 atoms): 321 to 1,082 s each on 16 vCPUs (AMD EPYC, Intel Xeon).", "r²SCAN response to a field in VASP, 4 runs (98 atoms): 865 to 1,101 s each on 16 vCPUs (AMD EPYC, Intel Xeon).", "r²SCAN+rVV10 force constants in VASP, 4 runs (98 atoms): 638 to 1,530 s each on 16 vCPUs (AMD EPYC, Intel Xeon).", "r²SCAN+rVV10 elastic constants in VASP, 6 runs (98 to 103 atoms): 1,384 to 1,999 s each on 16 vCPUs (AMD EPYC, Intel Xeon).", "HSE06 levels in VASP, 4 runs (98 atoms): 103 to 191 s each on 16 vCPUs (AMD EPYC, Intel Xeon).", "r²SCAN optical spectrum in VASP, 4 runs (98 atoms): 522 to 730 s each on 16 vCPUs (AMD EPYC)."]}